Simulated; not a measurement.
{"series": "Permittivity and gap: perovskite SrHfO₃ with n times 1 Sn for Hf, with its cations in a quasi-random order, stress-free", "what_changes": "the share", "about": "These values are gathered from the members' own records, and the series may have further members that aren't given here. A pair of members is compared in the methods that have both. The methods disagree on it if two put it in opposite orders, each by more than any stated margin, and it's otherwise too close to tell if one is within that margin. Signs are counted likewise. A percentage is null where the mean size is within the margin. Agreement between methods doesn't show that they're right.", "quantities": [{"quantity": "1000 over the mean static permittivity", "methods_and_checks": [{"for": ["n = 0"], "about": "DFT in VASP at 0 K, in small ordered cells, from structures that the learned potential PET-MAD proposed. Each functional has its own relaxations. A ferroelectric cell's permittivity is that of one frozen domain. So a dopant or strain that makes it more polar can lower it here, and yet raise it at room temperature, by bringing the Curie point nearer. No such permittivity has a check against measurements. Of the checks against measurements that bear on such cells, r²SCAN+rVV10 passed 2 and missed none, as the members' records say."}, {"for": ["n = 2 in 8 formula units, Sr₈Hf₆Sn₂O₂₄", "n = 4 in 8 formula units, Sr₈Hf₄Sn₄O₂₄", "n = 6 in 8 formula units, Sr₈Hf₂Sn₆O₂₄"], "about": "DFT in VASP at 0 K, in small ordered cells, from structures that the learned potential PET-MAD proposed. Each functional has its own relaxations. A ferroelectric cell's permittivity is that of one frozen domain. So a dopant or strain that makes it more polar can lower it here, and yet raise it at room temperature, by bringing the Curie point nearer. No such permittivity has a check against measurements. Of the checks against measurements that bear on such cells, r²SCAN+rVV10 passed 2 and missed 1, as the members' records say. It missed the check of changes with doping and alloying. A doped cell is one arrangement in one shape of cell, either of which can decide the sign of a change."}], "members": [{"member": "n = 0", "r²SCAN+rVV10": 36.4, "PBEsol": 33.3, "LDA": 36.0}, {"member": "n = 2 in 8 formula units, Sr₈Hf₆Sn₂O₂₄", "note": "As the cell repeats, its added Sn atoms form endless rows of sites under 4 Å apart.", "r²SCAN+rVV10": 42.3, "PBEsol": 39.3, "LDA": 42.1}, {"member": "n = 4 in 8 formula units, Sr₈Hf₄Sn₄O₂₄", "note": "As the cell repeats, its added Sn atoms form an endless network of sites under 4 Å apart.", "r²SCAN+rVV10": 48.9, "PBEsol": 45.7, "LDA": 48.9}, {"member": "n = 6 in 8 formula units, Sr₈Hf₂Sn₆O₂₄", "note": "As the cell repeats, its remaining Hf atoms form endless rows of sites under 4 Å apart.", "r²SCAN+rVV10": 55.6, "PBEsol": 52.1, "LDA": 55.6}], "agreement": {"margin": 0.6, "all methods": {"on_each_member's_sign": {"agree": 4, "disagree": 0}, "on_each_pair's_order": {"agree": 6, "disagree": 0}}, "PBEsol against r²SCAN+rVV10": {"on_each_member's_sign": {"agree": 4, "disagree": 0}, "on_each_pair's_order": {"agree": 6, "disagree": 0}, "mean_difference": -3.2, "mean_absolute_difference_as_percent_of_the_mean_size": 7.0, "mean_absolute_difference_in_changes_between_members_as_percent_of_their_mean_size": 2.5}, "LDA against r²SCAN+rVV10": {"on_each_member's_sign": {"agree": 4, "disagree": 0}, "on_each_pair's_order": {"agree": 6, "disagree": 0}, "mean_difference": -0.15, "mean_absolute_difference_as_percent_of_the_mean_size": 0.3, "mean_absolute_difference_in_changes_between_members_as_percent_of_their_mean_size": 2.2}}}, {"quantity": "the permittivity between fields of ±1 MV/cm along the most polarisable axis", "methods_and_checks": [{"for": ["n = 0"], "about": "DFT in VASP at 0 K, in small ordered cells, from structures that the learned potential PET-MAD proposed. Each functional has its own relaxations. For such cells it has no check against measurements."}, {"for": ["n = 2 in 8 formula units, Sr₈Hf₆Sn₂O₂₄", "n = 4 in 8 formula units, Sr₈Hf₄Sn₄O₂₄", "n = 6 in 8 formula units, Sr₈Hf₂Sn₆O₂₄"], "about": "DFT in VASP at 0 K, in small ordered cells, from structures that the learned potential PET-MAD proposed. Each functional has its own relaxations. For such cells it has no check against measurements. A doped cell is one arrangement in one shape of cell, either of which can decide the sign of a change."}], "members": [{"member": "n = 0", "r²SCAN+rVV10": 28.1, "PBEsol": 31.4, "LDA": 29.2}, {"member": "n = 2 in 8 formula units, Sr₈Hf₆Sn₂O₂₄", "note": "As the cell repeats, its added Sn atoms form endless rows of sites under 4 Å apart.", "r²SCAN+rVV10": 24.6, "PBEsol": 27.2, "LDA": 25.4}, {"member": "n = 4 in 8 formula units, Sr₈Hf₄Sn₄O₂₄", "note": "As the cell repeats, its added Sn atoms form an endless network of sites under 4 Å apart.", "r²SCAN+rVV10": 20.5, "PBEsol": 22.5, "LDA": 21.1}, {"member": "n = 6 in 8 formula units, Sr₈Hf₂Sn₆O₂₄", "note": "As the cell repeats, its remaining Hf atoms form endless rows of sites under 4 Å apart.", "r²SCAN+rVV10": 17.9, "PBEsol": 19.7, "LDA": 18.5}], "agreement": {"margin": 0.8, "all methods": {"on_each_member's_sign": {"agree": 4, "disagree": 0}, "on_each_pair's_order": {"agree": 6, "disagree": 0}}, "PBEsol against r²SCAN+rVV10": {"on_each_member's_sign": {"agree": 4, "disagree": 0}, "on_each_pair's_order": {"agree": 6, "disagree": 0}, "mean_difference": 2.42, "mean_absolute_difference_as_percent_of_the_mean_size": 10.6, "mean_absolute_difference_in_changes_between_members_as_percent_of_their_mean_size": 14.7}, "LDA against r²SCAN+rVV10": {"on_each_member's_sign": {"agree": 4, "disagree": 0}, "on_each_pair's_order": {"agree": 6, "disagree": 0}, "mean_difference": 0.775, "mean_absolute_difference_as_percent_of_the_mean_size": 3.4, "mean_absolute_difference_in_changes_between_members_as_percent_of_their_mean_size": 4.9}}}, {"quantity": "the gap, in eV", "methods_and_checks": [{"for": ["n = 0"], "about": "DFT in VASP at 0 K, in small ordered cells, from structures that the learned potential PET-MAD proposed. Each functional has its own relaxations, but for the hybrids and any G₀W₀, which are on the r²SCAN+rVV10 structures. Of the checks against measurements that bear on such cells, HSE06 passed 1 and missed none, as the members' records say."}, {"for": ["n = 2 in 8 formula units, Sr₈Hf₆Sn₂O₂₄", "n = 4 in 8 formula units, Sr₈Hf₄Sn₄O₂₄", "n = 6 in 8 formula units, Sr₈Hf₂Sn₆O₂₄"], "about": "DFT in VASP at 0 K, in small ordered cells, from structures that the learned potential PET-MAD proposed. Each functional has its own relaxations, but for the hybrids and any G₀W₀, which are on the r²SCAN+rVV10 structures. Of the checks against measurements that bear on such cells, HSE06 passed 1 and missed none, as the members' records say. A doped cell is one arrangement in one shape of cell, either of which can decide the sign of a change."}], "members": [{"member": "n = 0", "r²SCAN+rVV10": 4.78, "PBEsol": 4.18, "LDA": 4.14, "HSE06": 5.86, "dielectric-dependent hybrid": 6.39}, {"member": "n = 2 in 8 formula units, Sr₈Hf₆Sn₂O₂₄", "note": "As the cell repeats, its added Sn atoms form endless rows of sites under 4 Å apart.", "r²SCAN+rVV10": 4.44, "PBEsol": 3.64, "LDA": 3.89, "HSE06": 5.46, "dielectric-dependent hybrid": 6.0}, {"member": "n = 4 in 8 formula units, Sr₈Hf₄Sn₄O₂₄", "note": "As the cell repeats, its added Sn atoms form an endless network of sites under 4 Å apart.", "r²SCAN+rVV10": 4.01, "PBEsol": 3.22, "LDA": 3.48, "HSE06": 5.02, "dielectric-dependent hybrid": 5.58}, {"member": "n = 6 in 8 formula units, Sr₈Hf₂Sn₆O₂₄", "note": "As the cell repeats, its remaining Hf atoms form endless rows of sites under 4 Å apart.", "r²SCAN+rVV10": 3.35, "PBEsol": 2.61, "LDA": 2.87, "HSE06": 4.33, "dielectric-dependent hybrid": 4.88}], "agreement": {"margin": 0.02, "all methods": {"on_each_member's_sign": {"agree": 4, "disagree": 0}, "on_each_pair's_order": {"agree": 6, "disagree": 0}}, "PBEsol against r²SCAN+rVV10": {"on_each_member's_sign": {"agree": 4, "disagree": 0}, "on_each_pair's_order": {"agree": 6, "disagree": 0}, "mean_difference": -0.733, "mean_absolute_difference_as_percent_of_the_mean_size": 17.7, "mean_absolute_difference_in_changes_between_members_as_percent_of_their_mean_size": 13.8}, "LDA against r²SCAN+rVV10": {"on_each_member's_sign": {"agree": 4, "disagree": 0}, "on_each_pair's_order": {"agree": 6, "disagree": 0}, "mean_difference": -0.55, "mean_absolute_difference_as_percent_of_the_mean_size": 13.3, "mean_absolute_difference_in_changes_between_members_as_percent_of_their_mean_size": 10.6}, "HSE06 against r²SCAN+rVV10": {"on_each_member's_sign": {"agree": 4, "disagree": 0}, "on_each_pair's_order": {"agree": 6, "disagree": 0}, "mean_difference": 1.02, "mean_absolute_difference_as_percent_of_the_mean_size": 24.7, "mean_absolute_difference_in_changes_between_members_as_percent_of_their_mean_size": 6.6}, "dielectric-dependent hybrid against r²SCAN+rVV10": {"on_each_member's_sign": {"agree": 4, "disagree": 0}, "on_each_pair's_order": {"agree": 6, "disagree": 0}, "mean_difference": 1.57, "mean_absolute_difference_as_percent_of_the_mean_size": 37.8, "mean_absolute_difference_in_changes_between_members_as_percent_of_their_mean_size": 5.3}}}]}